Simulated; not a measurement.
{"formula": "Ti5Al3", "space_group": "Cmmm", "property": "relaxed structure and formation energy", "method": {"name": "r²SCAN", "program": "dft", "known_error": "On alloys and other crystals with few anions or none in our tests, it missed measured formation enthalpies by 0.05 eV per atom and volumes by 1.5% on average. Its competing phases and elements may have used any of our builds. Put on one zero, their energies agreed within 0.13 meV per atom in nine of ten, but about one magnetic run in fifty ended in another state."}, "notes": ["A learned potential took the relaxation's first steps, and DFT finished it. No distortion of lower symmetry was looked for, except any that an order of spins or orbitals brings, so the crystal may be unstable against one.", "The hull is built from a list of measured and predicted phases of these elements, in the same method. Most of those were relaxed by a learned potential and then loosely by DFT, which in a few left the potential's cell as it was.", "In our tests the cohesive energies of 22 transition metals missed by 0.4 eV per atom on average, and a compound carries its elements' errors in proportion.", "The states at the Fermi level are averaged over about 0.1 eV.", "A label such as Ti1 counts that element's sites, in the structure's order.", "The formation energy is relative to ω-Ti (lower in r²SCAN than its usual form) and fcc Al."], "caution": "Some of these results are doubtful; see the notes after them.", "values": {"formation_energy_eV_per_atom": -0.327, "energy_above_hull_meV_per_atom": 43, "cohesive_energy_eV_per_atom": 4.6, "band_gap_eV": 0.0, "states_at_fermi_level_per_eV_per_atom": 0.69, "unenhanced_sommerfeld_coefficient_mJ_per_K2_per_mol_of_atoms": 1.63, "density_g_per_cm3": 4.06, "volume_Å3_per_atom": 16.38, "magnetic_order": "antiferromagnetic", "kind_of_order_is_decided_in_this_method": false, "net_moment_μB_per_formula_unit": 0.0, "dimensions_of_bonding": 3, "is_polar": false, "nearest_neighbours_Å": {"Al–Al": 2.77, "Ti–Ti": 2.8}, "neighbours": {"Ti1": "8 Ti (4 at 2.80 and 4 at 2.86 Å) and 4 Al at 2.85 Å [cuboctahedron]", "Ti2": "6 Ti (4 at 2.81 and 2 at 2.86 Å) and 6 Al (2 at 2.86 and 4 at 2.89 Å) [cuboctahedron]", "Ti3": "6 Ti (2 at 2.80 and 4 at 2.81 Å) and 6 Al (2 at 2.81, 2 at 2.92 and 2 at 2.98 Å) [cuboctahedron]", "Al1": "4 Al at 2.77 Å and 8 Ti (4 at 2.86 and 4 at 2.98 Å) [cuboctahedron]", "Al2": "2 Al at 2.77 Å and 10 Ti at 2.81 to 2.92 Å [cuboctahedron]"}, "lowest_mixture_of_other_formulas": [{"formula": "Ti3Al", "space_group": "P6_3/mmc", "share_of_atoms": 0.5, "formation_energy_eV_per_atom": -0.296, "structure_is_from": "the Materials Project"}, {"formula": "TiAl", "space_group": "P4/mmm", "share_of_atoms": 0.5, "formation_energy_eV_per_atom": -0.444, "structure_is_from": "the Materials Project"}], "energy_above_that_mixture_meV_per_atom": 43}, "structure": {"cell": {"a": 7.872, "b": 8.316, "c": 4.002}, "sites": [["Ti", "2a", 0, 0, 0], ["Ti", "4e", 0.25, 0.25, 0], ["Ti", "4j", 0, 0.235, 0.5], ["Al", "2b", 0.5, 0, 0], ["Al", "4h", 0.2572, 0, 0.5]], "relaxed_in": "r²SCAN", "before_relaxation": {"source": "a calculated one from the Alexandria database", "space_group": "Cmmm", "cell": {"a": 7.884, "b": 8.284, "c": 4.02}, "sites": [["Ti", "2a", 0, 0, 0], ["Ti", "4e", 0.25, 0.25, 0], ["Ti", "4j", 0, 0.2348, 0.5], ["Al", "2b", 0.5, 0, 0], ["Al", "4h", 0.2567, 0, 0.5]]}}, "notes_on_the_results": {"notes": ["Another structure of this formula, one built by analogy with a form of Ti₅Ga₃, in space group I4/mcm, lies 4 meV per atom below the crystal, which counts as a tie, and its volume is about 2% larger.", "The relaxed crystal is itself among the listed phases, one from Alexandria.", "The magnetic order is undecided, since the lowest states are too close to rank with confidence. Only some starts reach its moments, and DFT often gives such a metal moments that the real one lacks, so this one's may not be real."]}, "run_times": {"relaxation_and_ground_state": ["The learned potential PET-MAD, first guess at the structure, which DFT may not use (8 atoms): 15 s on 4 vCPUs (AMD EPYC).", "r²SCAN single point, 29 runs: from 5 s (8 atoms, 64 k-points, spin-polarised) to 2.7 min (16 atoms, 400 k-points, spin-polarised) on 4 vCPUs, summing to 18 min.", "r²SCAN relaxation, 3 runs (8 atoms, 300 k-points): from 32 s (5 steps) to 2.0 min (spin-polarised, 9 steps) on 4 vCPUs, summing to 3.3 min.", "r²SCAN relaxation (16 atoms, 400 k-points, spin-polarised, 5 steps): 25 s on 16 vCPUs (AMD EPYC 9R45).", "r²SCAN single point with band energies (16 atoms, 400 k-points, bands at 172 k-points, spin-polarised): 2.6 min on 4 vCPUs (Intel Xeon 6975P-C).", "Together these used 1.7 vCPU-hours."]}}